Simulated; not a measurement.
{"formula": "K3Ce2PuTe6", "space_group": "C2/m", "property": "effective masses", "method": {"name": "r²SCAN+rVV10 without spin–orbit coupling or phonons, as the bare bands' conductivity masses, averaged over each edge's carriers at 300 K", "program": "The DFT code and BoltzTraP2 26.3.1"}, "notes": ["A carrier's mass is the harmonic mean over directions.", "The distance to the next band is the least at one k-point, among the states within 0.1 eV of the edge.", "A density-of-states mass is that of one band with both spins which would hold as many carriers.", "The moments are held in their order, which a real crystal may have lost at 300 K. Another order, even of nearly the same energy, can halve or double a heavy mass.", "Values are capped at 50 mₑ. A heavier mass is only rough, and the interpolation's noise can make it far too light.", "In reality an actinide's 5f bands are much changed by spin–orbit coupling and by correlation, which are left out, so the figures for any edge that is made of them are only a rough guide.", "Coordinates of k are in the reciprocal axes of the conventional cell.", "The remaining notes are on the crystal's structure and ground state.", "r²SCAN leaves the 4f electron of trivalent Ce at the Fermi level, which can make an insulator a metal. A partly filled 4f shell has several states in r²SCAN, and a calculation can end in one that is up to 0.1 eV per atom above the lowest.", "A partly filled 5f shell has several states in r²SCAN, and a calculation can end in one that is up to 0.1 eV per atom above the lowest, with another gap and another ranking of the magnetic orders.", "Beside the open 4f shell of trivalent Ce, Eu or Yb, the gap in r²SCAN+rVV10 usually opens at the 4f levels, and was 4 to 8 times too narrow in our tests on five oxides.", "r²SCAN+rVV10 can choose the wrong magnetic order, or give one to a crystal that really has none."], "caution": "Some of these results are doubtful; see the notes after them.", "values": {"electron_mass_mₑ": 44, "electron_masses_by_direction_mₑ": {"along b": 22, "at 10° from the normal to the bc plane": "over 50", "at 10° from c": "over 50"}, "electron_density_of_states_mass_mₑ": 15, "effective_density_of_conduction_states_at_300_K_per_cm3": 1.4e+21, "conduction_bottom_at": "near k = (0.04, 0.58, −0.21)", "distance_to_the_next_conduction_band_of_its_spin_eV": 0.0, "distance_to_the_conduction_bottom_of_the_other_spin_eV": 0.87, "hole_mass_mₑ": "over 50", "hole_masses_by_direction_mₑ": {"along a": "over 50", "along b": "over 50", "normal to the ab plane": "over 50"}, "hole_density_of_states_mass_mₑ": 17, "effective_density_of_valence_states_at_300_K_per_cm3": 1.8e+21, "valence_top_at": "Γ", "distance_to_the_next_valence_band_of_its_spin_eV": 0.0, "distance_to_the_valence_top_of_the_other_spin_eV": 0.83}, "structure": {"cell": {"a": 8.023, "b": 13.858, "c": 8.489, "beta": 108.35}, "sites": [["K", "2a", 0, 0, 0], ["K", "4g", 0, 0.332, 0], ["Ce", "4h", 0, 0.1665, 0.5], ["Pu", "2d", 0, 0.5, 0.5], ["Te", "4i", 0.2427, 0, 0.7177], ["Te", "8j", 0.2372, 0.3355, 0.7169]], "relaxed_in": "r²SCAN+rVV10", "starting_structure": "a calculated one from the Alexandria database"}, "ground_state": {"method": "r²SCAN+rVV10", "program": "dft", "energy_above_hull_meV_per_atom": 0, "magnetic_order": "ferromagnetic", "kind_of_order_is_decided_in_this_method": false}, "notes_on_the_results": {"notes": ["Electrons, whose edge lies at a point near k = (0.04, 0.58, −0.21): 21.7 mₑ along b, 74 at 10° from the normal to the bc plane and 110 at 10° from c, with a harmonic mean of 43.7. Their density-of-states mass, that of one band with both spins which would hold as many carriers as all their valleys do, is 14.5 mₑ. At the edge's own wavevector, the next band of its spin lies 0.07 eV higher. Among the states within 0.1 eV of the edge, that vertical distance falls to zero. The other spin's edge lies about 0.87 eV higher.", "The valence band comes within 0.02 eV of its top at a point near k = (0.04, 0.58, −0.21) too.", "Holes, whose edge lies at Γ: 120 mₑ along a, 150 along b and 4700 normal to the ab plane, with a harmonic mean of 190. Their band comes within 0.02 eV of that edge at a point near k = (0.04, 0.58, −0.21), where the gap counts as direct. Their density-of-states mass, that of one band with both spins which would hold as many carriers as all their valleys do, is 17.5 mₑ. At the edge's own wavevector, the next band of its spin lies 0.05 eV lower. Among the states within 0.1 eV of the edge, that vertical distance falls to zero. The other spin's edge lies about 0.83 eV lower.", "HSE06 puts the conduction bottom at zone-boundary point k = (0, 1, 0), so the electrons' masses may differ from these.", "The gap of these bands, 0.45 eV, is well under HSE06's, 1.89, so their edges may be other states than the real ones, or have other shapes.", "The conduction band may be cerium's 4f, which r²SCAN misplaces.", "The remaining notes are on the crystal's structure and ground state.", "The ground state's moments on plutonium are the spins alone, without the orbital moments that spin–orbit coupling brings. The real moments on plutonium, and their order, may be quite different, or they may vanish.", "The magnetic order is undecided, since the lowest states are too close to rank with confidence."], "on_the_method": {"known_error": "We have no test on magnets or on bands as narrow as its electrons' and holes', whose masses depend strongly on the functional, and whose real carriers often hop as small polarons."}}, "run_times": {"this_property": ["r²SCAN+rVV10 single point with band energies, 5 runs (12 atoms, 144 k-points, spin-polarised): from 1.8 min (bands at 2 k-points) to 3.3 min (bands at 52 k-points) on 16 vCPUs, summing to 12 min.", "BoltzTraP2, band interpolation and Boltzmann transport (12 atoms, 5 bands, 51 irreducible k-points): 4 s on 4 vCPUs (AMD EPYC).", "Together these used 3.2 vCPU-hours."]}}